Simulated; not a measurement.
{"formula": "AcCrUO6", "space_group": "P-31c", "property": "effective masses", "method": {"name": "r²SCAN+U without spin–orbit coupling or phonons, as the bare bands' conductivity masses, averaged over each edge's carriers at 300 K", "program": "The DFT code and BoltzTraP2 26.3.1"}, "notes": ["A carrier's mass is the harmonic mean over directions.", "The distance to the next band is the least at one k-point, among the states within 0.1 eV of the edge.", "The moments are held in their order, which a real crystal may have lost at 300 K. Another order, even of nearly the same energy, can halve or double a heavy mass.", "Values are capped at 50 mₑ. A heavier mass is only rough, and the interpolation's noise can make it far too light.", "These masses can depend strongly on the U, and with the same U two codes differed by a quarter in one of our tests. Real carriers in such a crystal may hop as small polarons, which are left out.", "In reality an actinide's 5f bands are much changed by spin–orbit coupling and by correlation, which are left out, so the figures for any edge that is made of them are only a rough guide.", "The remaining notes are on the crystal's structure and ground state.", "In our tests on oxides, the gap in r²SCAN with a U missed measured ones by 0.5 eV on average, and was about as often too wide as too narrow.", "With spin–orbit coupling a gap in r²SCAN+U is usually too narrow, so it needn't be nearer the real one than the gap without.", "r²SCAN+U can choose the wrong magnetic order, or give one to a crystal that really has none."], "caution": "Some of these results are doubtful; see the notes after them.", "values": {"electron_mass_mₑ": "over 50", "electron_masses_by_direction_mₑ": {"in the ab plane": "over 50", "along c": "over 50"}, "electron_density_of_states_mass_mₑ": 22, "effective_density_of_conduction_states_at_300_K_per_cm3": 2.5e+21, "conduction_bottom_at": "Γ", "distance_to_the_next_conduction_band_of_its_spin_eV": 0.02, "hole_mass_mₑ": 4.9, "hole_masses_by_direction_mₑ": {"in the ab plane": 3.3, "along c": "over 50"}, "hole_density_of_states_mass_mₑ": 7.9, "effective_density_of_valence_states_at_300_K_per_cm3": 5.6e+20, "valence_top_at": "Γ", "distance_to_the_next_valence_band_of_its_spin_eV": 0.0}, "structure": {"cell": {"a": 5.394, "c": 10.774}, "sites": [["Cr", "2c", "1/3", "2/3", 0.25], ["Ac", "2b", 0, 0, 0], ["U", "2d", "2/3", "1/3", 0.25], ["O", "12i", 0.0116, 0.3738, 0.1466]], "relaxed_in": "r²SCAN+U (U = 1 eV on Cr and 1 eV on uranium)", "starting_structure": "a calculated one from the Alexandria database"}, "ground_state": {"method": "r²SCAN+U", "program": "dft", "energy_above_hull_meV_per_atom": 8, "magnetic_order": "antiferromagnetic", "kind_of_order_is_decided_in_this_method": false}, "notes_on_the_results": {"notes": ["Electrons, whose edge lies at Γ: 84 mₑ in the ab plane and 410 along c, with a harmonic mean of 110. Their density-of-states mass, with all bands and valleys, is 21.7 mₑ. At the edge's own wavevector, the next band of its spin lies 0.08 eV higher. Among the states within 0.1 eV of the edge, that vertical distance falls to about 0.02 eV.", "Holes, whose edge lies at Γ: 3.28 mₑ in the ab plane and 340 along c, with a harmonic mean of 4.89. Their density-of-states mass, with all bands and valleys, is 7.92 mₑ. Two bands of one spin meet at the edge, to within 5 meV.", "The gap of these bands, 1.67 eV, is well under HSE06's, 3.16, but HSE06 can overstate the gaps of such compounds, so either may be the nearer.", "The remaining notes are on the crystal's structure and ground state.", "The magnetic order is undecided, since the lowest states are too close to rank with confidence.", "The gap depends on the order: in r²SCAN+U and on the same k-points, another state, with a net moment of 3.0 μB per formula unit, has a gap that is 0.21 eV narrower."], "on_the_method": {"known_error": "We have no test on magnets or on bands as narrow as its electrons' and holes', whose masses depend strongly on the functional and the U, and whose real carriers often hop as small polarons."}}, "run_times": {"this_property": ["r²SCAN+U single point with band energies, 5 runs (18 atoms, 196 k-points, spin-polarised): from 72 s (bands at 1 k-point) to 4.6 min (bands at 320 k-points) on 16 vCPUs (Intel Xeon), summing to 13 min.", "BoltzTraP2, band interpolation and Boltzmann transport (18 atoms, 12 bands, 78 irreducible k-points): 5 s on 4 vCPUs (AMD EPYC).", "Together these used 3.6 vCPU-hours."]}}